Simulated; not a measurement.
{"formula": "BP", "space_group": "P6_3mc", "property": "point defect", "of": {"defect": "Si on P's site"}, "method": {"name": "r²SCAN supercell at one k-point, searched from several starting structures in PBEsol, corrected for its size, and set against HSE06's band edges", "program": "VASP 6.6.1, with our DFT code for the band edges and the permittivity, and pydefect 0.10.1 for the correction", "known_error": "Twenty-four acceptors' levels were 0.26 eV from measured ones on average, and mostly too deep; formation energies were 0.5 eV off for Schottky and Frenkel pairs, nearly all in halides, and a like calculation of neutral oxygen vacancies was 0.8 eV off."}, "notes": ["Charges from +1 to −1 were calculated, in a supercell of 72 atoms whose images lie 9.6 Å apart. There, at one mean-value k-point, away from Γ, VASP relaxed six defect structures with PBEsol, and then, with r²SCAN, the best at each charge that the defect held. A relaxation stops, often at its first step in the second functional, once it is predicted to gain under 4 meV more in the first or 8 meV in the second, and that gain is counted. One that runs out of steps may have up to 50 meV left. The size correction (after Kumagai and Oba) uses a static permittivity of 8.6 to 9.1 by axis.", "Only the nearest neighbours are listed, so longer bonds may be left out.", "The remaining notes are on the crystal's structure and ground state.", "A real form can lie above another if it is made at high pressure or temperature. DFT can also misrank two forms, as r²SCAN puts rutile above anatase, and hcp Co above bcc.", "The gap in r²SCAN is typically 20 to 30% too narrow, by our tests."], "caution": "Some of these results are doubtful; see the notes after them.", "structure": {"cell": {"a": 3.191, "c": 5.295}, "sites": [["B", "2b", "1/3", "2/3", 0], ["P", "2b", "1/3", "2/3", 0.3742]], "relaxed_in": "r²SCAN", "starting_structure": "a calculated one from the Materials Project"}, "values": {"host_band_gap_eV": 1.71, "stable_charges": [0, -1], "transition_levels": [{"charges": "0/-1", "above_valence_band_eV": 0.08, "below_conduction_band_eV": 1.63, "kind": "shallow acceptor"}], "formation_energy_with_fermi_level_at_valence_band_top_eV": {"0": 1.43, "-1": 1.5}, "formation_energy_with_fermi_level_in_mid_gap_eV": 0.65, "growth_for_these_energies": {"favours_the_defect": "most", "chemical_potentials_from_elements_at_0_K_eV": {"Si": 0.0, "P": -0.67}, "in_equilibrium_with": ["elemental Si", "solid B₆P from the Materials Project"]}}, "ground_state": {"method": "r²SCAN", "program": "our DFT code", "energy_above_hull_meV_per_atom": 14, "magnetic_order": "none"}, "notes_on_the_results": {"notes": ["Aligned by the mean electrostatic potential, HSE06's valence-band top lies 0.38 eV below r²SCAN's, and its conduction-band bottom 0.11 eV above r²SCAN's, whose gap is 1.22 eV with the supercell's settings. Unless it is said below, a deep level stays put while those edges move, so its depth changes by that edge's shift.", "The level (0/−1) is shallow: no deeper state of its hole was found by a search that began in PBEsol, and a hydrogen-like model with a calculated band mass of 0.44 free-electron masses binds it by roughly 0.077 eV.", "At a charge of −1, it has 4 B at 2.00 to 2.03 Å, where P had 4 B at 1.96 Å.", "With the Fermi level at the valence-band top, the formation energy is 1.95 eV at a charge of +1. By these runs that charge is never stable, and in a larger cell the defect may not keep it.", "With the Fermi level less than 0.21 eV below the conduction-band bottom its energy is below zero, so it would form until it had pushed the Fermi level back.", "The remaining notes are on the crystal's structure and ground state.", "The crystal lies 14 meV per atom above another structure of this formula, a measured one (COD 9008835) in space group F-43m."]}, "run_times": {"this_property": ["Our DFT code, r²SCAN single point (4 atoms, 245 k-points): 3 s on 4 vCPUs (Intel Xeon 6975P-C).", "Our DFT code, HSE06 single point with band energies (4 atoms, 405 k-points, bands at 1 k-point): 20 s on 16 vCPUs (Intel Xeon).", "Our DFT code, r²SCAN single point with band energies (4 atoms, 486 k-points, bands at 4 k-points): 3 s on 4 vCPUs (Intel Xeon 6975P-C).", "Our DFT code, r²SCAN DFPT Γ-point phonons, permittivity and Born charges with their ground state (4 atoms, 405 k-points, further k-points of its own for the field's response): 23 s on 4 vCPUs (Intel Xeon).", "pydefect, finite-size charge corrections, 6 runs: 2 s each on 4 vCPUs (Intel Xeon), summing to 12 s.", "Its runs, timed or not, include those on the perfect crystal, and any on an element, but not those behind its hull of competing phases."]}}